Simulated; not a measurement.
{"formula": "Na4TmSc3Se8", "space_group": "R-3m", "property": "relaxed structure and formation energy", "method": {"name": "r²SCAN", "program": "our DFT code", "known_error": "On compounds of trivalent lanthanides with 4f in the core in our tests, it missed measured volumes by 1.5% and five formation enthalpies by 0.1 eV per atom on average. Its competing phases and elements may have used any of our builds. Put on one zero, their energies agreed within 0.13 meV per atom in nine of ten, but about one magnetic run in fifty ended in another state."}, "notes": ["A learned potential took the relaxation's first steps, and DFT finished it. No distortion of lower symmetry was looked for, except any that an order of spins or orbitals brings, so the crystal may be unstable against one.", "The hull is built from a list of measured and predicted phases of these elements, in the same method. Most of those were relaxed by a learned potential and then loosely by DFT, which in a few left the potential's cell as it was.", "A label such as Na1 counts that element's sites, in the structure's order.", "The formation energy is relative to bcc Na, hcp Tm (taken without spin, though weak 5d moments would lower that metal by about 25 meV per atom in r²SCAN with 4f frozen), hcp Sc (ferromagnetic in r²SCAN, unlike the real metal; the moments lower that metal by about 40 meV per Sc atom) and trigonal Se.", "Our list of phases has no other structure of this formula, so none was compared.", "Tm is calculated as trivalent, with its 4f electrons held in the core, so their moment and levels are left out. Its PAW file is pslibrary's, regenerated with an added f projector that was set by agreement with VASP.", "Holding 4f in the core leaves false steps in formation energy from one lanthanide to the next. The energy above the hull mostly cancels these steps. A frozen 4f shell overstates the lanthanides' contraction. In our r²SCAN tests against measured cells, insulators' volumes were typically 2% too large with Pr or Nd and 1 to 2% too small with Dy to Tm, against 0.5% too large with Y, La or Lu. Tm's empty 4f level may really lie below the conduction band, and narrow the gap.", "The gap in r²SCAN is typically 20 to 30% too narrow, by our tests."], "caution": "Some of these results are doubtful; see the notes after them.", "structure": {"cell": {"a": 7.929, "c": 20.659}, "sites": [["Na", "3a", 0, 0, 0], ["Na", "9e", 0.5, 0, 0], ["Tm", "3b", 0, 0, 0.5], ["Sc", "9d", 0.5, 0, 0.5], ["Se", "6c", 0, 0, 0.2395], ["Se", "18h", 0.163, 0.837, 0.0924]], "relaxed_in": "r²SCAN", "before_relaxation": {"source": "a calculated one from the Alexandria database", "space_group": "R-3m", "cell": {"a": 7.966, "c": 20.901}, "sites": [["Na", "3a", 0, 0, 0], ["Na", "9e", 0.5, 0, 0], ["Tm", "3b", 0, 0, 0.5], ["Sc", "9d", 0.5, 0, 0.5], ["Se", "6c", 0, 0, 0.239], ["Se", "18h", 0.1627, 0.8373, 0.0928]]}}, "values": {"formation_energy_eV_per_atom": -1.875, "energy_above_hull_meV_per_atom": 4, "band_gap_eV": 1.75, "density_g_per_cm3": 4.55, "volume_Å3_per_atom": 23.43, "magnetic_order_without_4f_moments": "none", "dimensions_of_bonding": 3, "is_polar": false, "nearest_neighbours_Å": {"Sc–Se": 2.73, "Tm–Se": 2.8, "Na–Se": 2.94}, "neighbours": {"Na1": "6 Se at 2.94 Å [NaSe₆ octahedron, angles 82 to 98°]", "Na2": "6 Se at 3.00 Å [NaSe₆ octahedron, angles 83 to 97°]", "Tm": "6 Se at 2.80 Å [TmSe₆ octahedron]", "Sc": "6 Se (4 at 2.73 and 2 at 2.74 Å) [ScSe₆ octahedron]", "Se1": "3 Sc at 2.74 Å and 3 Na at 3.00 Å", "Se2": "2 Sc at 2.73 Å, 1 Tm at 2.80 Å and 3 Na (1 at 2.94 and 2 at 3.00 Å)"}, "shortest_distances_of_other_pairs_Å": {"Na–Na": 3.96, "Tm–Sc": 3.96, "Sc–Sc": 3.96}, "lowest_mixture_of_other_formulas": [{"formula": "NaScSe2", "space_group": "R-3m", "share_of_atoms": 0.75, "formation_energy_eV_per_atom": -1.843, "structure_is_by_analogy": true}, {"formula": "NaTmSe2", "space_group": "R-3m", "share_of_atoms": 0.25, "formation_energy_eV_per_atom": -1.989, "structure_is_by_analogy": true}], "energy_above_that_mixture_meV_per_atom": 4}, "notes_on_the_results": {"notes": ["Through its 6 Se, Na1 shares edges with 6 Na and 6 Sc, and corners with 6 Tm. Through its 6 Se, Na2 shares edges with 6 Na, 2 Tm and 4 Sc, and corners with 6 Sc. Through its 6 Se, Tm shares edges with 6 Na and 6 Sc, and corners with 6 Na. Through its 6 Se, Sc shares edges with 6 Na, 2 Tm and 4 Sc, and corners with 6 Na.", "No moments survive from a start with parallel spins.", "Whether the band gap is direct is left open, since the calculated cell is nearly 4 copies of a smaller one, whose bands it folds together."]}, "run_times": {"relaxation_and_ground_state": ["The learned potential PET-OMat, first guess at the structure, which DFT may not use (16 atoms): 11 s on 4 vCPUs (AMD EPYC).", "Our DFT code, r²SCAN single point, 2 runs (16 atoms): 22 s (5×5×5 k-mesh) and 23 s (3×3×3 k-mesh, spin-polarised) on 4 vCPUs (Intel Xeon).", "Our DFT code, r²SCAN relaxation (16 atoms, 3×3×3 k-mesh, 5 steps): 19 s on 4 vCPUs (Intel Xeon).", "Our DFT code, r²SCAN single point with band energies (16 atoms, 3×3×3 k-mesh, bands at 38 k-points): 15 s on 16 vCPUs (Intel Xeon).", "Our DFT code, r²SCAN single point with band energies (16 atoms, 3×3×3 k-mesh, bands at 3 k-points): 13 s on 4 vCPUs (Intel Xeon).", "Together these used 9.9 vCPU-minutes."]}}